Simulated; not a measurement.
{"property": "core-level binding energies and their shifts (XPS)", "surface": "bare Co(0001)", "species": "BuSH (butanethiol), after a reaction on the surface. It is split into C4H9S (bonded to the surface's Co) and H (bonded to the surface's Co). Within the adsorbate 1 S–H bond opened.", "structure_from": "r²SCAN+rVV10 in our DFT code relaxed it, after a search with a learned potential. That search was for the whole adsorbate and met this product on the way, so other products may lie lower, and the barrier to it wasn't calculated. In that functional it lies at -2.66 eV from the clean slab and the free adsorbate.", "series": ["Core levels of the products of the adsorption of H2S and the thiols, RSH, on bare Co(0001), changing the group R", "Core levels of the products of the adsorption of butyl compounds, BuX, on bare Co(0001), changing the head group X", "Core levels of the products of the adsorption of BuSH on the close-packed faces of bare metals, changing the metal", "Core levels of the products of the adsorption of BuSH on the metals, nitrides and oxides that meet in selective deposition, changing the surface"], "slab": "The slab was cut from the bulk crystal, with 4 atomic layers. The lowest 2 are held at the bulk's places. Here its cell has 64 Co, 4 C, S and 10 H in all, on 0.84 nm², which makes 1.19 of the added species per nm².", "definition": "A binding energy is the energy that takes one electron out of that atom's core shell, with the other electrons relaxed and the nuclei held, as in the main line of an X-ray photoelectron spectrum (XPS). It counts from the Fermi level. For a shift from a gas, the clean face's work function is added. A shift is this line less the other, so that a positive one is a higher binding energy. Its initial-state part is the change in the depth of the shell's Kohn–Sham level without a hole, and its final-state part is the rest, which is negative where the hole is better screened. Satellites, multiplets and vibrations are left out.", "method": "Plane-wave PAW DFT in VASP 6.6.1, in r²SCAN, RPBE and PBEsol, all on that one structure, with a cutoff of 450 eV, real-space projectors, Gaussian smearing of 0.15 eV, a shifted 3×3 mesh, and the Coulomb kernel cut off across the vacuum. The PAW files are Co, C, S_GW and H. Each energy is the difference of two self-consistent total energies, with and without the hole (ΔSCF). The hole is spherical and has no spin, and the rest of the core is frozen. The runs are spin-polarised, with a free moment. The electron goes to the Fermi level. Our own classical correction, for a charge and its mirror image with the calculated dipole, takes out the repulsion of the hole's periodic images. Charges are Bader's, from critic2, and count the hole's own. They're only a rough guide to a shift, since a hole makes its atom's basin swell, and the border between two atoms of one element moves easily. So a species' gain of Bader electrons overstates what the hole draws from the slab, most of all where its atom is bonded to the surface. A bond here is a distance within about 0.4 Å of the sum of two covalent radii.", "scale": "The calculation gives only differences, so each functional is made to match one measured line of each element, which no shift depends on: S 2p3/2 at 170.2 eV in H2S gas (as given by Jolly, 1980); C 1s at 290.84 eV in CH4 gas (as given by Wang and Chong, 2025); Co 2p3/2 at 778.06 eV from the Fermi level in CoTe₂ (as given by Shelke et al., 2025).", "known_errors": "Our lab check was on faces of metals, clean and with atoms or small molecules. r²SCAN missed 19 measured shifts of the substrate's own top atoms by 0.07 eV on average, or 20% of their mean size (RPBE by 0.06 eV and PBEsol by 0.06 eV), and by 0.1 at most, and had the right sign in 15 of the 15 of 0.2 eV or more. It missed 34 binding energies by 0.20 eV on average, or 0.05% (RPBE by 0.26 eV and PBEsol by 0.27 eV), and by 0.7 at most. In a change of those from one species or surface to another it missed by 0.29 eV, or 23% of the changes' mean size. That met our own marks. It had no case like this one, with such a species on this sort of substrate, so these values' errors may be larger. The scale of Co is set in a metallic crystal, and carries over to other materials less well. On such scales r²SCAN's binding energies of gases were off from measurements by -0.1 to +0.1 eV for Sn, -1.2 to -0.3 eV for Ti, -1.1 to -0.3 eV for Cr, +0.3 to +0.4 eV for Fe and +0.2 to +0.9 eV for Co (at most 0.3%), and no other element was tested. A distance between such a line and another element's has that error too, and shifts between like compounds should be surer. On the molecules by which we chose the PAW files, r²SCAN's shifts differed on average from those of all-electron PySCF, whose whole core relaxes, by 0.29 eV for S (6%; 6 molecules; 0.05 eV in the final-state part alone), 0.05 eV for C (1%; 10 molecules; 0.03 eV in the final-state part alone) and 0.04 eV for Co (5%; 2 molecules; 0.17 eV in the final-state part alone). In tests on Al, Cu or Ru, a line moved by 0.02 eV on average and 0.07 at most with the holes twice as far apart, at the same coverage (6 holes, in PBEsol); by 0.01 eV on average and 0.02 at most with a finer k-mesh (6 holes, in PBEsol); by 0.04 eV on average and 0.14 at most with a cutoff of 600 eV and exact projectors (6 holes, in r²SCAN). At the top of a tall species the holes' distance moved one by 0.11 eV. No thicker slab of a metal was tested. No shift of a surface species from a free molecule was checked against measurements, and such a one also has the error of the face's vacuum level. The lines are for this coverage, and include the field of the species in the other cells. In three PBEsol tests outside metals, a quarter of the coverage moved a line by 0.14 to 0.37 eV, or 14 to 27% of the species' change to the vacuum level. A line also depends on its structure: bonds 0.02 Å shorter moved one molecule's Hf 4f by 0.22 eV.", "substrate": {"about": "Its own lines are of a hole in a supercell of 36 atoms of the bulk crystal, at the slab's calculated lattice. The scales' crystals have lattices of their own, so even a pure metal's line can differ a little from the one that sets its scale.", "binding_energy_eV": {"Co 2p3/2": {"r²SCAN": 778.42, "RPBE": 778.29, "PBEsol": 778.35}}, "clean_face's_work_function_eV": {"r²SCAN": 5.01, "RPBE": 4.78, "PBEsol": 5.1}, "work_function_with_the_species_in_r²SCAN_eV": 4.0}, "lines": [{"line": "S 2p3/2", "atom": "S1", "which_is": "S in C4H9S, bonded to C, and to 3 Co of the surface", "atoms_like_it_with_itself": 1, "bond_lengths_ang": {"C": [1.86], "surface Co": [2.18, 2.25, 2.3]}, "height_over_the_clean_face's_outermost_heavy_atom_ang": 1.8, "binding_energy_eV": {"r²SCAN": 162.04, "RPBE": 162.13, "PBEsol": 162.21}, "shifts": [{"from": "free BuSH's S bonded to H and C", "eV": {"r²SCAN": -1.99, "RPBE": -2.1, "PBEsol": -1.78}, "initial-state_part_in_r²SCAN_eV": 1.66, "final-state_part_in_r²SCAN_eV": -3.65}], "in_r²SCAN": {"bader_charge_without_and_with_the_hole_e": [-0.47, -0.4], "species'_gain_of_bader_electrons_with_the_hole": 0.78, "correction_for_the_hole's_images_already_included_eV": -0.01}}, {"line": "C 1s", "atom": "C2", "which_is": "C in C4H9S, bonded to 2 H, C and S", "atoms_like_it_with_itself": 1, "bond_lengths_ang": {"H": [1.09, 1.09], "C": [1.52], "S": [1.86]}, "height_over_the_clean_face's_outermost_heavy_atom_ang": 3.3, "binding_energy_eV": {"r²SCAN": 284.69, "RPBE": 284.63, "PBEsol": 284.65}, "shifts": [{"from": "free BuSH's C bonded to 2 H, C and S", "eV": {"r²SCAN": -1.58, "RPBE": -1.8, "PBEsol": -1.58}, "initial-state_part_in_r²SCAN_eV": 1.21, "final-state_part_in_r²SCAN_eV": -2.79}], "in_r²SCAN": {"bader_charge_without_and_with_the_hole_e": [-0.06, -1.04], "species'_gain_of_bader_electrons_with_the_hole": 0.67, "correction_for_the_hole's_images_already_included_eV": -0.06}}, {"line": "C 1s", "atom": "C3", "which_is": "C in C4H9S, bonded to 2 H and 2 C", "atoms_like_it_with_itself": 2, "bond_lengths_ang": {"H": [1.1, 1.1], "C": [1.52, 1.52]}, "height_over_the_clean_face's_outermost_heavy_atom_ang": 3.6, "doubt": "With a hole in every cell the work function is under 2 eV, so the species probably draws too many electrons. In one such test, putting the holes twice as far apart cut those by 30%, and the line by 0.11 eV.", "binding_energy_eV": {"r²SCAN": 284.65, "RPBE": 284.67, "PBEsol": 284.59}, "shifts": [{"from": "free BuSH's C bonded to 2 H and 2 C (the mean of 2 such atoms, at 290.67 eV in r²SCAN)", "eV": {"r²SCAN": -1.01, "RPBE": -1.16, "PBEsol": -1.04}, "initial-state_part_in_r²SCAN_eV": 0.73, "final-state_part_in_r²SCAN_eV": -1.74}], "in_r²SCAN": {"bader_charge_without_and_with_the_hole_e": [0.05, -1.09], "species'_gain_of_bader_electrons_with_the_hole": 0.41, "range_of_the_like_atoms'_initial-state_shifts_from_this_one_eV": [0.0, 0.35], "correction_for_the_hole's_images_already_included_eV": -0.2}}, {"line": "C 1s", "atom": "C4", "which_is": "C in C4H9S, bonded to 3 H and C", "atoms_like_it_with_itself": 1, "bond_lengths_ang": {"H": [1.09, 1.09, 1.1], "C": [1.52]}, "height_over_the_clean_face's_outermost_heavy_atom_ang": 3.7, "doubt": "With a hole in every cell the work function is under 2 eV, so the species probably draws too many electrons. In one such test, putting the holes twice as far apart cut those by 30%, and the line by 0.11 eV.", "binding_energy_eV": {"r²SCAN": 284.52, "RPBE": 284.6, "PBEsol": 284.45}, "shifts": [{"from": "free BuSH's C bonded to 3 H and C", "eV": {"r²SCAN": -1.11, "RPBE": -1.22, "PBEsol": -1.11}, "initial-state_part_in_r²SCAN_eV": 0.71, "final-state_part_in_r²SCAN_eV": -1.82}], "in_r²SCAN": {"bader_charge_without_and_with_the_hole_e": [-0.01, -1.11], "species'_gain_of_bader_electrons_with_the_hole": 0.38, "correction_for_the_hole's_images_already_included_eV": -0.24}}, {"line": "Co 2p3/2", "atom": "Co5", "which_is": "surface Co bonded to H and 9 Co, and to S of the species", "atoms_like_it_with_itself": 1, "bond_lengths_ang": {"H": [1.73], "Co": "2.45 to 2.54", "species S": [2.3]}, "height_over_the_clean_face's_outermost_heavy_atom_ang": 0.1, "doubt": "The atom has a moment, so its measured line is split by the hole's spin, and this is only about the mean of those parts.", "binding_energy_eV": {"r²SCAN": 778.3, "RPBE": 778.17, "PBEsol": 778.22}, "shifts": [{"from": "the substrate's own line", "eV": {"r²SCAN": -0.12, "RPBE": -0.12, "PBEsol": -0.13}, "initial-state_part_in_r²SCAN_eV": -0.17, "final-state_part_in_r²SCAN_eV": 0.05}], "in_r²SCAN": {"bader_charge_without_and_with_the_hole_e": [0.16, 0.04], "moment_without_and_with_the_hole_muB": [1.67, 0.4], "correction_for_the_hole's_images_already_included_eV": 0.0}}, {"line": "Co 2p3/2", "atom": "Co6", "which_is": "surface Co bonded to H and 9 Co", "atoms_like_it_with_itself": 2, "bond_lengths_ang": {"H": [1.73], "Co": "2.41 to 2.47"}, "height_over_the_clean_face's_outermost_heavy_atom_ang": 0.0, "doubt": "The atom has a moment, so its measured line is split by the hole's spin, and this is only about the mean of those parts.", "binding_energy_eV": {"r²SCAN": 778.35, "RPBE": 778.19, "PBEsol": 778.22}, "shifts": [{"from": "the substrate's own line", "eV": {"r²SCAN": -0.07, "RPBE": -0.1, "PBEsol": -0.13}, "initial-state_part_in_r²SCAN_eV": -0.09, "final-state_part_in_r²SCAN_eV": 0.02}], "in_r²SCAN": {"bader_charge_without_and_with_the_hole_e": [0.05, -0.06], "moment_without_and_with_the_hole_muB": [1.78, 0.47], "correction_for_the_hole's_images_already_included_eV": 0.0}}, {"line": "Co 2p3/2", "atom": "Co7", "which_is": "surface Co bonded to 9 Co, and to S of the species", "atoms_like_it_with_itself": 2, "bond_lengths_ang": {"Co": "2.41 to 2.62", "species S": [2.25]}, "height_over_the_clean_face's_outermost_heavy_atom_ang": 0.1, "doubt": "The atom has a moment, so its measured line is split by the hole's spin, and this is only about the mean of those parts.", "binding_energy_eV": {"r²SCAN": 778.29, "RPBE": 778.13, "PBEsol": 778.17}, "shifts": [{"from": "the substrate's own line", "eV": {"r²SCAN": -0.13, "RPBE": -0.17, "PBEsol": -0.18}, "initial-state_part_in_r²SCAN_eV": -0.17, "final-state_part_in_r²SCAN_eV": 0.04}], "in_r²SCAN": {"bader_charge_without_and_with_the_hole_e": [0.09, -0.03], "moment_without_and_with_the_hole_muB": [1.78, 0.49], "correction_for_the_hole's_images_already_included_eV": 0.0}}], "agreement_of_the_functionals": {"shifts_whose_sign_they_agree_on": 6, "shifts_whose_sign_they_disagree_on": 0, "other_shifts_within_0.1_eV_of_zero_in_one_or_more": 1, "their_mean_span": "0.14 eV, or 16% of the shifts' mean size"}, "clean_face's_top_atoms'_binding_energies_in_r²SCAN_eV": ["Co bonded to 9 Co, 0.0 Å deep: 778.28", "Co bonded to 12 Co, 1.9 Å deep: 778.47"], "structure": {"about": "In Å, with z along the outward normal. The atoms with lines are numbered, and the rest of the species and the slab's nearest atoms follow.", "cell_ang": [[9.853, 0.0, 0.0], [-4.927, 8.533, 0.0], [0.0, 0.0, 21.0]], "atoms": ["S1 0.00 0.00 0.00", "C2 -0.61 -0.79 1.57", "C3 1.19 -2.60 1.81", "C4 1.42 -4.10 1.91", "Co5 -1.43 -0.73 -1.64", "Co6 2.28 5.67 -1.73", "Co7 -0.22 1.48 -1.68", "C -0.29 -2.27 1.65", "H 0.92 -4.53 2.77", "H 1.04 -4.61 1.01", "H 2.49 -4.34 1.98", "H 1.75 -2.19 0.96", "H 1.57 -2.10 2.71", "H -0.69 -2.78 0.75", "H -0.86 -2.68 2.49", "H -0.12 -0.23 2.37", "H -1.68 -0.60 1.59", "H -2.70 -1.45 -0.72", "Co 1.10 -0.78 -1.71", "Co 3.51 6.40 -3.67", "Co 2.28 4.26 -3.69", "Co 1.04 6.39 -3.68", "Co -1.42 3.56 -1.77", "Co -1.42 2.12 -3.68", "Co 1.04 2.12 -3.67", "Co 1.05 3.56 -1.77", "Co -0.19 -0.01 -3.62", "Co -2.67 1.43 -1.77", "Co -3.88 -0.72 -1.73", "Co 3.50 3.55 -1.76", "Co -2.64 -0.01 -3.67", "Co 4.75 5.66 -1.77", "Co -0.19 5.67 -1.76", "Co 2.29 1.41 -1.76", "Co 5.97 3.54 -1.76", "Co 2.30 -2.87 -1.78", "Co -0.19 4.26 -3.69", "Co 4.73 4.26 -3.68", "Co 5.97 6.39 -3.69", "Co 2.27 -0.01 -3.68", "Co 3.53 -0.72 -1.77"]}, "run_times": ["the ground state of a slab in VASP, in PBEsol and then RPBE and then r²SCAN (79 atoms): 5,448 s on 16 vCPUs (AMD EPYC).", "a core hole of a slab in VASP, in PBEsol and then RPBE and then r²SCAN, 7 runs (79 atoms): 4,742 to 9,375 s each on 16 vCPUs (AMD EPYC)."]}